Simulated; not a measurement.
{"formula": "Zr3Au2Zn", "space_group": "P4/mmm", "property": "relaxed structure and formation energy", "method": {"name": "r²SCAN", "program": "our DFT code", "known_error": "On alloys and other crystals with few anions or none in our tests, it missed measured formation enthalpies by 0.05 eV per atom and volumes by 1.5% on average. Its competing phases and elements may have used any of our builds. Put on one zero, their energies agreed within 0.13 meV per atom in nine of ten, but about one magnetic run in fifty ended in another state."}, "notes": ["DFT took every step of the relaxation. No distortion of lower symmetry was looked for, except any that an order of spins or orbitals brings, so the crystal may be unstable against one.", "The values with spin–orbit coupling rest on a further run, with no atom moved and the spins started along c. All the others leave it out. In our tests on six compounds, our DFT code and VASP differed by 0.01 eV per atom on average in the coupling's effect on the formation energy.", "The hull is built from a list of measured and predicted phases of these elements, in the same method. Most of those were relaxed by a learned potential and then loosely by DFT, which in a few left the potential's cell as it was.", "In our tests the cohesive energies of 22 transition metals missed by 0.4 eV per atom on average, and a compound carries its elements' errors in proportion.", "The states at the Fermi level are averaged over about 0.1 eV.", "A label such as Zr1 counts that element's sites, in the structure's order.", "The formation energy is relative to ω-Zr (lower in r²SCAN than its usual form), fcc Au and hcp Zn.", "Our list of phases has no other structure of this formula, so none was compared.", "r²SCAN can give a metal moments that are too large, or that the real one lacks, and can choose the wrong order."], "caution": "Some of these results are doubtful; see the notes after them.", "structure": {"cell": {"a": 3.387, "c": 10.209}, "sites": [["Zr", "1a", 0, 0, 0], ["Zr", "2g", 0, 0, 0.3407], ["Au", "2h", 0.5, 0.5, 0.183], ["Zn", "1d", 0.5, 0.5, 0.5]], "relaxed_in": "r²SCAN", "before_relaxation": {"source": "a calculated one from the Alexandria database", "space_group": "P4/mmm", "cell": {"a": 3.338, "c": 10.611}, "sites": [["Zr", "1a", 0, 0, 0], ["Zr", "2g", 0, 0, 0.3428], ["Au", "2h", 0.5, 0.5, 0.1784], ["Zn", "1d", 0.5, 0.5, 0.5]]}}, "values": {"formation_energy_eV_per_atom": -0.442, "energy_above_hull_meV_per_atom": 65, "cohesive_energy_eV_per_atom": 4.67, "band_gap_eV": 0.0, "states_at_fermi_level_per_eV_per_atom": 0.63, "unenhanced_sommerfeld_coefficient_mJ_per_K2_per_mol_of_atoms": 1.47, "density_g_per_cm3": 10.39, "volume_Å3_per_atom": 19.52, "magnetic_order": "antiferromagnetic", "kind_of_order_is_decided_in_this_method": false, "net_moment_μB_per_formula_unit": 0.0, "formation_energy_with_spin_orbit_eV_per_atom": -0.467, "band_gap_with_spin_orbit_eV": 0.0, "states_at_fermi_level_with_spin_orbit_per_eV_per_atom": 0.67, "dimensions_of_bonding": 3, "is_polar": false, "nearest_neighbours_Å": {"Zr–Au": 2.89, "Zr–Zn": 2.9}, "neighbours": {"Zr1": "8 Au at 3.04 Å and 6 Zr (4 at 3.39 and 2 at 3.48 Å)", "Zr2": "4 Au at 2.89 Å, 4 Zn at 2.90 Å and 6 Zr (1 at 3.25, 4 at 3.39 and 1 at 3.48 Å)", "Au": "8 Zr (4 at 2.89 and 4 at 3.04 Å), 1 Zn at 3.24 Å and 4 Au at 3.39 Å", "Zn": "8 Zr at 2.90 Å and 2 Au at 3.24 Å"}, "shortest_distances_of_other_pairs_Å": {"Zn–Zn": 3.39}, "lowest_mixture_of_other_formulas": [{"formula": "ZrAu", "space_group": "P4/nmm", "share_of_atoms": 0.667, "formation_energy_eV_per_atom": -0.599, "structure_is_by_analogy": true}, {"formula": "ZrZn", "space_group": "Pm-3m", "share_of_atoms": 0.333, "formation_energy_eV_per_atom": -0.322, "structure_is_from": "the Materials Project"}], "energy_above_that_mixture_meV_per_atom": 65}, "notes_on_the_results": {"notes": ["Started from a learned potential's guess instead, DFT relaxes the crystal into another form, which isn't clearly lower.", "The magnetic order is undecided, since the lowest states are too close to rank with confidence."]}, "run_times": {"relaxation_and_ground_state": ["The learned potential PET-MAD, first guess at the structure, which DFT may not use (6 atoms): 9 s on 4 vCPUs (Intel Xeon).", "Our DFT code, r²SCAN single point, 21 runs: from 6 s (6 atoms, 288 k-points, light settings) to 40 s (12 atoms, 144 k-points, spin-polarised, light settings) on 4 vCPUs (AMD EPYC), summing to 6.7 min.", "Our DFT code, r²SCAN single point, 5 runs (spin-polarised): from 9 s (12 atoms, 484 k-points) to 30 s (24 atoms, 72 k-points, light settings) on 16 vCPUs (AMD EPYC), summing to 1.7 min.", "Our DFT code, r²SCAN relaxation, 6 runs (spin-polarised): from 17 s (6 atoms, 324 k-points, 6 steps) to 62 s (12 atoms, 484 k-points, 7 steps) on 16 vCPUs (AMD EPYC), summing to 2.9 min.", "Our DFT code, r²SCAN relaxation (6 atoms, 128 k-points, spin-polarised, 5 steps): 15 s on 4 vCPUs (AMD EPYC).", "Our DFT code, r²SCAN single point, 2 runs (12 atoms, 144 k-points, spin-polarised, light settings): 42 to 49 s each on 4 vCPUs (AMD EPYC).", "Our DFT code, r²SCAN single point with band energies (12 atoms, 484 k-points, bands at 120 k-points, spin-polarised): 27 s on 16 vCPUs (AMD EPYC).", "Our DFT code, r²SCAN single point with density of states (12 atoms, 98 k-points, 784-point k-mesh for the density of states, spin-polarised): 21 s on 16 vCPUs (AMD EPYC).", "Our DFT code, r²SCAN+SOC single point with density of states (12 atoms, 98 k-points, 784-point k-mesh for the density of states): 53 s on 16 vCPUs (AMD EPYC).", "Together these used 2.3 vCPU-hours."]}}